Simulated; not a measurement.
{"formula": "Ba4MgTa10O30", "space_group": "Imm2", "property": "elastic stiffness", "method": {"name": "r²SCAN, from the stresses under small strains with the atoms relaxed, at 0 K", "program": "dft", "known_error": "In our tests of r²SCAN on semiconductors and insulators without moments, the bulk modulus was typically 6% from the measured one (167 crystals), and the shear modulus 4%, mostly too high (57)."}, "notes": ["The values leave out spin–orbit coupling.", "The remaining notes are on the crystal's structure and ground state.", "In a wide-gap oxide of Ti, V, Nb, Ta, Mo or W, the gap in r²SCAN is typically 0 to 15% below the measured edge of absorption, by our tests."], "caution": "Some of these results are doubtful; see the notes after them.", "values": {"bulk_modulus_GPa": null, "shear_modulus_GPa": null, "young_modulus_GPa": null, "poisson_ratio": null, "elastically_stable": null, "elastic_constants_GPa": null, "density_g_per_cm3": 7.86}, "structure": {"cell": {"a": 7.791, "b": 10.221, "c": 15.199}, "sites": [["Ba", "2a", 0, 0, 0], ["Ba", "2a", 0, 0, 0.4102], ["Ba", "2b", 0, 0.5, 0.4898], ["Ba", "2b", 0, 0.5, 0.8972], ["Mg", "2a", 0, 0, 0.6753], ["Ta", "4c", 0.2509, 0, 0.2012], ["Ta", "8e", 0.2489, 0.3128, 0.072], ["Ta", "8e", 0.2504, 0.3164, 0.3235], ["O", "2a", 0, 0, 0.1827], ["O", "2b", 0, 0.5, 0.721], ["O", "4c", 0.2349, 0, 0.8722], ["O", "4c", 0.2838, 0, 0.5365], ["O", "4d", 0, 0.1396, 0.5711], ["O", "4d", 0, 0.198, 0.8475], ["O", "4d", 0, 0.2948, 0.0791], ["O", "4d", 0, 0.3353, 0.33], ["O", "8e", 0.2124, 0.1343, 0.7039], ["O", "8e", 0.2203, 0.3695, 0.6082], ["O", "8e", 0.2325, 0.2468, 0.4543], ["O", "8e", 0.2296, 0.1302, 0.2969]], "relaxed_in": "r²SCAN", "starting_structure": "a calculated one from the Materials Project"}, "ground_state": {"method": "r²SCAN", "program": "dft", "energy_above_hull_meV_per_atom": 18, "magnetic_order": "none"}, "notes_on_the_results": {"notes": ["A strain of about 1% moves atoms by up to 0.22 Å, too far for the stresses to be taken as linear in it, so there are no reliable elastic constants. The crystal is very soft along that motion, or unstable. Atoms of the site Ba4, counting that element's sites in the structure's order, move furthest, one of them roughly along b, under the strain ε₁ = −1%, ε₄ = +1.5% (x along a and y in the plane of a and b).", "A linear fit to the stresses all the same gives, in GPa, C₁₁ = 350, C₁₂ = 35.3, C₁₃ = 114, C₂₂ = 337, C₂₃ = 113, C₃₃ = 280, C₄₄ = 75.8, C₅₅ = 86.2, C₆₆ = 76.5 (atoms relaxed under strains of about 1%, x along a and y in the plane of a and b). Hill's mean of those gives a bulk modulus of 166 GPa and a shear modulus of 91.4 GPa. These numbers may be far off, and don't count as results."]}, "run_times": {"this_property": ["r²SCAN relaxation in a fixed cell for the elastic constants, 6 runs (45 atoms, 32 k-points): from 59 s (8 steps) to 2.2 min (7 steps) on 16 vCPUs, summing to 11 min."]}}